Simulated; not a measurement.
{"formula": "YAgS2", "space_group": "Pnma", "property": "large polarons", "method": {"name": "r²SCAN, by Fröhlich's model and Feynman's solution of it, from the band masses, the Born charges and the vibrations at Γ", "program": "dft", "known_error": "In our tests on six simple semiconductors and halides, the electrons' coupling lay within 20% of the value that follows from measurements in five (listed by Devreese, arXiv:cond-mat/0004497) and was half of it in CuCl (whose measured phonon we took from memory), and holes, edges of d or f bands and compounds of Pb, Bi or Po weren't tested."}, "notes": ["Masses are in electron masses, at the polar phonons' energy from each band edge, and α is the Fröhlich coupling. The model leaves out short-range forces, which can trap a carrier whatever its α.", "Here k is in the reciprocal vectors of the cell that is given.", "The remaining notes are on the crystal's structure and ground state.", "r²SCAN puts Cu's and Ag's filled d levels too high, so such a compound's gap is typically 0.6 to 1.1 eV too narrow, and can close."], "caution": "Some of these results are doubtful; see the notes after them.", "structure": {"cell": {"a": 13.459, "b": 4.059, "c": 6.684}, "sites": [["Ag", "4c", 0.0718, 0.25, 0.0792], ["Y", "4c", 0.363, 0.25, 0.0108], ["S", "4c", 0.0369, 0.25, 0.713], ["S", "4c", 0.2205, 0.25, 0.301]], "relaxed_in": "r²SCAN", "starting_structure": "a guess, made by putting other elements into another crystal's structure, and relaxing or resizing it with learned potentials"}, "values": {"electron_frohlich_coupling": null, "electron_polaron_binding_meV": null, "electron_polaron_mass_m_e": null, "hole_frohlich_coupling": null, "hole_polaron_binding_meV": null, "hole_polaron_mass_m_e": null, "mean_longitudinal_polar_phonon_meV": null}, "ground_state": {"method": "r²SCAN", "program": "dft", "energy_above_hull_meV_per_atom": 0, "magnetic_order": "none"}, "notes_on_the_results": {"notes": ["A polar vibration is so soft that the coupling depends on small errors in the forces. The lowest polar one lies at 3 cm⁻¹, and its kinetic energy is 59% Ag, 24% Y and 17% S. Adding (2.5 meV)² to the square of each vibration's energy changes the coupling by more than our limit of 8%.", "ε∞ is 6.26 and ε₀ is too large to be sure of, and 1/ε∞ − 1/ε₀, as a mean over directions, is 0.140. The longitudinal polar modes that screen most lie between 1 and 42 meV. One mean stands for them only roughly. Of all this, only ε∞ counts as a value.", "Electrons, at Γ: the conductivity mass is 0.55, and α uses ⟨√m⟩² = 0.56. Summed over the polar modes, α is 4.71, and with a mean phonon of 11 meV the length √(ħ/2mω) is 24.6 Å. The polaron is bound by 56.9 meV, and its mass is 2.1. None of these numbers for the electrons counts as a value, since they rest on that soft vibration, and since in r²SCAN another valley at a point near k = (0, 0, 0.32), or a flat stretch of the band, lies within 0.05 eV of their edge, and the model leaves that out.", "Holes, at Γ: the conductivity mass is 0.72, and α uses ⟨√m⟩² = 0.79. Summed over the polar modes, α is 5.75, and with a mean phonon of 11 meV the length √(ħ/2mω) is 20.8 Å. The polaron is bound by 71.4 meV, and its mass is 6.1. By direction and band, the masses run from about 0.45 to 1.8 or more, so one mass stands for them only roughly. The polaron's binding and mass are unsure, since so strongly coupled a carrier may well trap itself and hop, which a large polaron's model doesn't describe. None of these numbers for the holes counts as a value, since they rest on that soft vibration.", "The lowest vibration at Γ, at 3 cm⁻¹, is too near zero to tell whether the crystal would distort."]}, "run_times": {"this_property": ["r²SCAN DFPT Γ-point phonons, permittivity and Born charges with their ground state (16 atoms, 40 k-points, further k-points of its own for the field's response): 38 s on 16 vCPUs (AMD EPYC).", "r²SCAN DFPT Γ-point phonons with their ground state (16 atoms, 160 k-points): 66 s on 16 vCPUs (AMD EPYC).", "r²SCAN single point with band energies (16 atoms, 24 k-points, bands at 56 k-points): 11 s on 16 vCPUs (Intel Xeon).", "r²SCAN single point with band energies, 3 runs (16 atoms, 24 k-points): from 25 s (bands at 13 k-points) to 36 s (bands at 21 k-points) on 4 vCPUs (Intel Xeon), summing to 96 s.", "Together these used 37 vCPU-minutes."]}}